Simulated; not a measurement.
{"formula": "NdAuSn", "space_group": "P6_3/mmc", "property": "electric field gradients and quadrupole couplings", "method": {"name": "r²SCAN", "program": "our DFT code", "known_error": "These runs use's own PAW data, which differ from the ground state's."}, "notes": ["The gradients are for atoms at rest. Vzz is the tensor's principal value of largest size. A coupling is the size of eQVzz/h, for the isotope's tabulated quadrupole moment Q (Stone, IAEA, INDC(NDS)-0833, 2021).", "Spin–orbit coupling is left out, which can move the gradients at and beside Au and Sn. In our tests it moved some heavy elements' by next to nothing, and Bi's in Bi₂Se₃ by over half.", "In our tests on five metals of lanthanides with 4f in the core, each relaxed in both codes, our DFT code's and VASP's gradients at atoms other than the lanthanide and Pt differed by up to a quarter, and small ones and their asymmetries by more.", "Any hyperfine field from the 4f moments of Nd is left out.", "The remaining notes are on the crystal's structure and ground state.", "A real form can lie above another if it is made at high pressure or temperature. DFT can also misrank two forms, as r²SCAN puts rutile above anatase, and hcp Co above bcc.", "Nd is calculated as trivalent, with its 4f electrons held in the core, so their moment and levels are left out. Its PAW file is pslibrary's, regenerated with an added f projector that was set by agreement with VASP.", "The ground state's values with spin–orbit coupling are our DFT code's without it, plus the changes that VASP finds in r²SCAN, since our DFT code can't add it with our PAW files that hold 4f electrons in the core."], "caution": "Some of these results are doubtful; see the notes after them.", "structure": {"cell": {"a": 4.682, "c": 8.071}, "sites": [["Nd", "2a", 0, 0, 0], ["Au", "2c", "1/3", "2/3", 0.25], ["Sn", "2d", "1/3", "2/3", 0.75]], "relaxed_in": "r²SCAN", "starting_structure": "a calculated one from the Materials Project"}, "values": {"sites": {"Nd": {"Vzz_1e21_V_per_m2": null}, "Au": {"Vzz_1e21_V_per_m2": 31.3, "asymmetry": 0.0, "Vzz_axis": "along c", "isotope": "197Au", "quadrupole_coupling_size_MHz": 413, "highest_NQR_line_MHz": 207}, "Sn": {"Vzz_1e21_V_per_m2": -5.13, "asymmetry": 0.0}}}, "ground_state": {"method": "r²SCAN", "program": "our DFT code", "energy_above_hull_meV_per_atom": 75, "magnetic_order_without_4f_moments": "none"}, "notes_on_the_results": {"notes": ["In 10²¹ V/m², Vzz comes out as −0.14 (asymmetry 0.00) at Nd. That isn't given as a value, since the 4f electrons are frozen as a round shell, which leaves out their own gradient.", "By Löwdin's projections in our DFT code, Au's d orbitals hold 9.63 electrons, and dxy + dx²−y² − (dxz + dyz)/2 − dz² is −0.08, with z along the axis of Vzz. These counts move charge from anions to cations, so they compare only between sites with like neighbours, and to about 0.03 electron. A positive imbalance makes Vzz more positive, but uneven p orbitals, which aren't counted, often outweigh it.", "The gradient at Au is less sure than the known error says. Those of linear gold(I) were 11 to 38% too small, and those of square-planar gold(III) up to 1.9 mm/s off, most of all where the measured one is near zero.", "At Sn, a coarser mesh of k-points may change the gradient by up to a quarter, or by 0.04 × 10²¹ V/m² where it is small.", "The remaining notes are on the crystal's structure and ground state.", "The crystal lies 75 meV per atom above another structure of this formula, one built by analogy with a form of SmAuSn, in space group F-43m."]}, "run_times": {"this_property": ["Our DFT code, r²SCAN single point with electric field gradients (6 atoms, 3,000 k-points): 76 s on 4 vCPUs (Intel Xeon).", "Our DFT code, r²SCAN single point with electric field gradients on a coarser k-mesh as a check (6 atoms, 1,568 k-points): 32 s on 4 vCPUs (Intel Xeon).", "Our DFT code, r²SCAN single point (6 atoms, 726 k-points): 15 s on 4 vCPUs (AMD EPYC).", "Together these used 8.2 vCPU-minutes."]}}